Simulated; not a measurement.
{"material": "amorphous Ge₃₁Se₄₆S₂₃", "nominal_atomic_percent": {"Ge": 31.0, "S": 23.0, "Se": 46.0}, "how_its_cells_were_made": "A learned potential (a NEP) cooled 6 melts of about 100 atoms (starting temperature 1200 K) at 0.7 K/ps, under 0.3 GPa, and another, PET-MAD, annealed them. VASP, in r²SCAN+rVV10 without spin, then relaxed each glass's atoms and volume at 0 K. The melts were cooled under a load, which was chosen to bring six trial glasses near their measured densities. So fast a quench leaves more disorder than a real glass has, and the composition may really crystallise or unmix.", "cell": "Number 4 of 6. One cell's values scatter about the glass's.", "atoms_in_the_cell": {"Ge": 31, "S": 23, "Se": 46}, "structure": {"method": "A learned potential's quench, last relaxed in r²SCAN+rVV10 by our DFT code.", "cubic_cell_side_angstrom": 14.417, "positions_angstrom": {"Ge": [[6.09, 12.53, 8.41], [8.53, 1.33, 13.1], [10.99, 9.89, 9.82], [3.59, 5.89, 3.98], [9.32, 5.27, 7.53], [1.79, 4.67, 1.38], [13.33, 4.14, 13.65], [1.72, 12.99, 0.82], [0.35, 11.36, 5.39], [7.57, 8.6, 0.07], [4.51, 3.46, 8.04], [7.48, 10.86, 2.95], [7.12, 5.24, 9.69], [3.46, 10.59, 9.57], [3.19, 13.42, 3.92], [13.02, 12.55, 2.32], [12.8, 4.6, 2.61], [11.73, 5.12, 5.75], [7.31, 14.11, 10.78], [11.03, 8.92, 12.71], [1.35, 12.45, 11.52], [10.8, 2.5, 0.93], [5.32, 7.91, 11.28], [13.77, 4.42, 9.82], [13.77, 10.74, 13.89], [3.96, 1.4, 5.88], [10.82, 13.19, 5.13], [2.14, 5.82, 9.74], [6.13, 8.3, 3.29], [11.94, 12.92, 8.49], [9.15, 11.22, 7.31]], "S": [[2.34, 8.83, 7.03], [0.35, 13.96, 2.3], [11.49, 13.93, 3.16], [12.65, 2.08, 14.17], [3.06, 1.82, 7.92], [10.41, 10.88, 11.79], [9.36, 4.12, 0.41], [11.16, 6.56, 7.35], [7.0, 11.34, 6.75], [7.13, 6.63, 11.39], [4.94, 7.37, 4.94], [12.61, 8.87, 14.3], [12.4, 6.29, 3.99], [12.57, 5.66, 0.68], [9.71, 13.01, 8.56], [9.24, 9.38, 8.55], [11.32, 2.97, 3.04], [3.42, 11.59, 11.56], [2.43, 11.41, 4.27], [7.97, 9.12, 4.28], [10.48, 11.0, 5.51], [12.58, 10.8, 8.51], [8.92, 3.55, 12.9]], "Se": [[6.31, 0.6, 12.74], [8.03, 13.19, 3.1], [1.42, 10.65, 0.64], [3.18, 6.83, 11.63], [0.44, 3.45, 2.91], [5.18, 13.93, 5.21], [12.31, 12.49, 0.06], [12.2, 4.55, 11.61], [6.75, 6.86, 1.53], [12.92, 14.11, 10.32], [1.24, 4.46, 13.51], [8.62, 14.14, 5.15], [5.66, 9.33, 13.16], [13.49, 3.61, 6.33], [9.21, 4.13, 9.6], [0.67, 8.87, 5.63], [9.48, 0.56, 0.71], [7.16, 6.29, 7.57], [3.6, 5.74, 7.66], [6.61, 0.42, 8.62], [6.87, 11.81, 10.54], [5.31, 9.08, 9.24], [3.87, 13.57, 1.62], [12.51, 14.1, 6.52], [3.8, 12.21, 7.9], [8.58, 10.62, 0.84], [9.65, 3.97, 5.61], [4.82, 4.01, 3.14], [3.87, 3.66, 1.01], [1.48, 9.43, 9.06], [12.57, 2.95, 8.37], [5.66, 3.13, 6.03], [5.19, 10.33, 2.54], [11.77, 7.87, 10.71], [2.19, 6.83, 2.32], [2.18, 5.16, 5.84], [0.73, 13.76, 9.59], [13.23, 10.57, 3.47], [0.04, 6.54, 8.95], [14.18, 10.71, 11.58], [9.44, 7.42, 13.64], [5.42, 3.65, 10.18], [2.05, 1.02, 4.56], [9.55, 0.36, 11.21], [1.53, 3.61, 10.36], [1.37, 14.13, 13.18]]}}, "density": {"method": "The volume that VASP's r²SCAN+rVV10 gave after the learned potential's quench.", "known_error": "It was about 4% under the measured density in 32 chalcogenide glasses and films.", "g_per_cm3": 3.67}, "thermal_conductivity": {"method": "Calculated by the harmonic theory of Allen and Feldman, in r²SCAN+rVV10 without spin, by our plane-wave PAW DFT code. That relaxed the cell's atoms again at its volume, to 0.003 eV/Å, and found its force constants by perturbation theory, at 300 eV and Γ. They were interpolated to 4×4×4 wavevectors, with the long-ranged forces of the Born charges. A mode's diffusivity sums its couplings to the others by the heat flux, and we gave that sum's delta function a Gaussian's standard deviation of 0.49 meV, which is four spacings of the lower half of the modes. The modes have Bose–Einstein statistics, and the structure is frozen at every temperature. Anharmonicity, the long free paths of sound waves, any electrons' heat and a film's interfaces are left out.", "known_error": "It usually reads low, and it failed its check on changes. For about 35 chalcogenide glasses and films at room temperature, it gave a median of about 0.75 of the measured value, and 0.6 to 1.15 for eight in ten. Most bulk selenides read about 0.7, as did Ge₂Sb₂Te₅, the best-measured film, while one laboratory's films and two Te-rich glasses mostly read high. It followed the changes among bulk Ge–Ga–Se glasses, but among like tellurides it did worse than assuming none. Other temperatures are unchecked, and many such glasses soften or crystallise below 600 K.", "at_300_k_w_per_m_k": 0.152, "along_x_y_and_z_at_300_k_w_per_m_k": [0.159, 0.102, 0.197], "by_temperature_w_per_m_k": {"100 K": 0.133, "150 K": 0.143, "200 K": 0.148, "250 K": 0.151, "300 K": 0.152, "400 K": 0.154, "500 K": 0.155, "600 K": 0.155}}, "dielectric_response": {"method": "Perturbation theory in r²SCAN+rVV10 by our DFT code, on one shifted k-point, with the ions' part from the harmonic modes at Γ. One soft mode can dominate that part in a cell.", "known_error": "These weren't checked against measurements, and defect levels in a quenched cell's gap can inflate them. In 99 chalcogenide cells the electronic constant was a median 6% above that of a method in VASP, and the static one 9%.", "electronic_dielectric_constant": 5.5, "static_dielectric_constant": 7.43, "mean_born_charges_e": {"Ge": 2.42, "S": -1.29, "Se": -0.99}}, "run_times": ["r²SCAN+rVV10 relaxation, perturbation theory with a field and Allen–Feldman sums in our DFT code (100 atoms): 927 s on 16 vCPUs (AMD EPYC)."]}